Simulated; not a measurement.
{"formula": "Nb2O2(Se2O5)(SeO3)2", "space_group": "Pc", "property": "surface energy and band edges", "of": {"face": "(0 1 1)", "terminations": ["2 O, with O at 0.18 Å and Se at 0.29 Å beneath it as cut", "O, with O at 0.30 Å and O at 0.48 Å beneath it as cut"]}, "method": {"name": "r²SCAN on a slab", "program": "dft"}, "notes": ["The cut parts a slightly buckled plane of atoms, and a face that ends in the whole plane can have very different values.", "The cut breaks 3.5 Nb–O (2.01 to 2.15 Å) bonds per nm², for the two new faces together.", "The slab's two sides differ, so its energy and stress are their means, and any pair of numbers is in the order of the terminations.", "The slab is bare and stoichiometric. A learned potential (PET-OMat) chose its cut.", "The remaining notes are on the crystal's structure and ground state.", "The gap in r²SCAN is typically 20 to 30% too narrow, by our tests."], "caution": "Some of these results are doubtful; see the notes after them.", "structure": {"cell": {"a": 11.461, "b": 6.724, "c": 7.59, "beta": 108.95}, "sites": [["Nb", "2a", 0, 0.0043, 0], ["Nb", "2a", 0.3496, 0.4932, 0.8893], ["Se", "2a", 0.0126, 0.4442, 0.7393], ["Se", "2a", 0.336, 0.0567, 0.1524], ["Se", "2a", 0.6613, 0.4824, 0.4333], ["Se", "2a", 0.6739, 0.0709, 0.7794], ["O", "2a", 0.0034, 0.0781, 0.2282], ["O", "2a", 0.011, 0.2871, 0.5592], ["O", "2a", 0.168, 0.4784, 0.8323], ["O", "2a", 0.1828, 0.0144, 0.0538], ["O", "2a", 0.3327, 0.2156, 0.3279], ["O", "2a", 0.3552, 0.4212, 0.6647], ["O", "2a", 0.3595, 0.2133, 0.9899], ["O", "2a", 0.5305, 0.4727, 0.5034], ["O", "2a", 0.5879, 0.0995, 0.3288], ["O", "2a", 0.6775, 0.246, 0.964], ["O", "2a", 0.7669, 0.4157, 0.626], ["O", "2a", 0.8205, 0.0212, 0.3891], ["O", "2a", 0.9921, 0.287, 0.9028]], "relaxed_in": "r²SCAN", "starting_structure": "a calculated one from the Materials Project", "slab": {"atoms": 190, "thickness_A": 24.5, "surface_cell": {"a": 10.14, "b": 11.46, "gamma": 104.1}}}, "values": {"mean_surface_energy_J_per_m2": null, "ionisation_energy_eV": null, "electron_affinity_eV": null}, "ground_state": {"method": "r²SCAN", "program": "dft", "energy_above_hull_meV_per_atom": 0, "magnetic_order": "none"}, "notes_on_the_results": {"notes": ["As cut, the slab has an electric field inside, from a polar cut or from charge that passes between its sides, and it wasn't relaxed. Another termination of this face needn't have one. Such a field tilts a slab's levels, and makes its energy depend on its thickness. So its figures are unreliable, and none is given as a value."], "on_the_method": {"known_error": "None applies, since it gives no value."}}, "run_times": {"this_property": ["The learned potential PET-OMat, first guess at the structure, which DFT may not use (38 atoms): 14 s on 4 vCPUs (AMD EPYC).", "The learned potential PET-OMat, screening and relaxations of candidate slabs, 6 runs: from 3.7 min (at most 128 atoms, 1 face) to 14 min (at most 128 atoms, 13 faces) on 16 vCPUs, summing to 40 min.", "r²SCAN single point, 21 runs: from 10 s (38 atoms, 30 k-points) to 19 min (190 atoms, 30 k-points, cell with vacuum) on 16 vCPUs, summing to 70 min.", "r²SCAN single point (38 atoms, 20 k-points): 46 s on 4 vCPUs (Intel Xeon).", "r²SCAN relaxation in a fixed cell, 3 runs (6 k-points, cell with vacuum): from 49 s (76 atoms, 13 steps) to 4.7 min (114 atoms, 12 steps) on 16 vCPUs, summing to 6.8 min.", "r²SCAN single point with band energies (114 atoms, 6 k-points, bands at 17 k-points, cell with vacuum): 86 s on 16 vCPUs (AMD EPYC).", "r²SCAN single point with band energies, 2 runs (38 atoms, bands at 1 k-point): 21 s (12 k-points) and 26 s (18 k-points) on 4 vCPUs (Intel Xeon).", "HSE06 single point with band energies (38 atoms, 18 k-points, bands at 1 k-point): 77 s on 16 vCPUs (Intel Xeon).", "Together these used 32 vCPU-hours.", "These runs were for 7 cuts of its faces together."]}}